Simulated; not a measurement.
{"formula": "SrCaPo2", "space_group": "R-3m", "property": "refractive index and optical absorption", "method": {"name": "r²SCAN with spin–orbit coupling, by independent particles, with the shift that would give HSE06's gap without the coupling, and without excitons, local fields or phonons", "program": "dft", "known_error": "In our tests it missed 15 measured gaps of compounds of Tl, Pb or Bi by 0.4 eV on average, mostly too low, and eight refractive indices were 4% too high."}, "notes": ["Each transition is smeared by 0.1 eV, which limits how well an onset is placed.", "The remaining notes are on the crystal's structure and ground state.", "Nearly all the compounds of Po from which the hull is built are copies of like elements' compounds, so a missing competing phase is likelier than usual.", "Without spin–orbit coupling, the gap in r²SCAN+rVV10 of a compound of Pb, Bi or Po can be far wider than the real one, as it is in PbTe and Bi₂Te₃.", "With spin–orbit coupling a gap in r²SCAN+rVV10 is usually too narrow, so it needn't be nearer the real one than the gap without."], "caution": "Some of these results are doubtful; see the notes after them.", "values": {"refractive_index_at_long_wavelengths": 2.68, "electronic_permittivity": 7.18, "refractive_index_at_589_nm": 3.27, "refractive_index_at_589_nm_by_polarisation": {"across c": 3.26, "along c": 3.27}, "birefringence_at_long_wavelengths": 0.004, "birefringence_at_589_nm": 0.012, "abbe_number": null, "onset_of_direct_absorption_at_1_per_μm_eV": 1.76, "onset_above_band_gap_eV": 0.41, "onset_of_direct_absorption_at_10_per_μm_eV": 2.34, "direct_absorption_at_589_nm_per_μm": 2.4, "efficiency_of_an_ideal_solar_cell_0.5_μm_thick_by_direct_absorption_percent": 19.5}, "structure": {"cell": {"a": 4.705, "c": 23.068}, "sites": [["Sr", "3a", 0, 0, 0], ["Ca", "3b", 0, 0, 0.5], ["Po", "6c", 0, 0, 0.2457]], "relaxed_in": "r²SCAN+rVV10", "starting_structure": "a guess, made by putting other elements into another crystal's structure, with its cell estimated from like compounds, by learned potentials and a fit to DFT's volumes"}, "ground_state": {"method": "r²SCAN+rVV10", "program": "dft", "energy_above_hull_meV_per_atom": 5, "magnetic_order": "none"}, "notes_on_the_results": {"notes": ["Every transition is moved down by 0.03 eV, which without the coupling would make the least direct gap 2.40 eV, as in HSE06. The coupling narrows r²SCAN's least direct gap by 0.74 eV, to 1.69 eV, which the shift makes 1.66 eV. It narrows r²SCAN's band gap by 0.77 eV, and the same change turns the 2.12 eV in HSE06 into 1.35 eV.", "The absorption at 589 nm is rough: near that height above the edge, a sum on this k-mesh without the coupling is up to 40% off the converged absorption. The absorption that is given below without the coupling is the converged one.", "The polarisations' onsets lie close together: their spread, from where one reaches 1 per μm to where all do, is 0.01 eV.", "Up to 9 eV, the mean ε₂, smoothed by 0.1 eV, has peaks of 9.2 at 4.3 eV and 8.7 at 5.3 eV.", "Light of 589 nm lies above the direct gap, so the index there is the real part of a complex one, which we haven't tested and which can change fast with the wavelength. The mean index rises by 0.3131 from 656 to 486 nm, for an Abbe number of 7.3, which doesn't count, since the crystal absorbs at or near those wavelengths.", "Sunlight (AM1.5G) offers 34.6 mA/cm² above the band gap of 1.35 eV, of which a film 500 nm thick on a mirror, with no reflection at its front, absorbs 20.3 by direct transitions. With only the radiative loss of a perfect absorber with that gap, a film's efficiency would be 19.5%. With so indirect a gap a real film also absorbs with a phonon's help, as silicon does, and could be far more efficient.", "Without the coupling, by the same functional and shift, absorption would reach 1 per μm at 2.47 eV, which is 0.35 eV above its band gap of 2.12 eV; the index at 589 nm would be 2.93; a film's efficiency would be 10.8%."]}, "run_times": {"this_property": ["r²SCAN single point, 2 runs (4 atoms): 4 s (64 k-points) and 10 s (256 k-points) on 4 vCPUs (Intel Xeon).", "r²SCAN single point with band energies, 2 runs (4 atoms, 64 k-points): 5 s (bands at 9 k-points) and 14 s (bands at 48 k-points) on 4 vCPUs (Intel Xeon).", "HSE06 single point (4 atoms, 64 k-points): 4 s on 16 vCPUs (AMD EPYC).", "r²SCAN+SOC single point with band energies (4 atoms, 64 k-points, with a search for the band edges over many further k-points): 60 s on 16 vCPUs (Intel Xeon).", "r²SCAN+SOC single point with independent-particle optics (4 atoms, 108 k-points, 13,500-point k-mesh for the optics, 72 empty bands): 13 min on 32 vCPUs (Intel Xeon).", "r²SCAN single point with independent-particle optics (4 atoms, 108 k-points, 13,500-point k-mesh for the optics, 36 empty bands): 3.5 min on 16 vCPUs (Intel Xeon).", "r²SCAN single point with independent-particle optics (4 atoms, 108 k-points, 36 empty bands, k·p interpolation between the k-points): 4.5 min on 4 vCPUs (Intel Xeon).", "Together these used 8.7 vCPU-hours."]}}